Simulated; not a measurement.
{"formula": "Bi2Ti4O11", "space_group": "C2/c", "property": "point defect", "of": {"defect": "interstitial Bi"}, "method": {"name": "HSE06 supercell at one k-point, with the atoms held where r²SCAN left them after a search in PBEsol, and corrected for its size", "program": "VASP 6.6.1, with our DFT code for the band gap and the permittivities, and pydefect 0.10.1 for the correction"}, "notes": ["Charges from +5 to +1 were calculated, in a supercell of 102 atoms whose images lie 9.3 Å apart. There, at one mean-value k-point, away from Γ, VASP relaxed 19 defect structures with PBEsol, and then, with r²SCAN, the best at each charge that the defect held. A relaxation stops, often at its first step in the second functional, once it is predicted to gain under 4 meV more in the first or 8 meV in the second, and that gain is counted. One that runs out of steps may have up to 50 meV left. The size correction (after Kumagai and Oba) uses a static permittivity of 28 to 72 by axis.", "VASP then ran HSE06 on four of the defect's structures and on the perfect cell, with the atoms held. Those are the states that were stable in r²SCAN or might become so, and the hybrid hasn't tested any other charge. The valence-band top is the perfect cell's highest level, moved by r²SCAN's step from its k-point to the true top, and the gap of 3.6 eV is HSE06's by our DFT code. These values leave out spin–orbit coupling, which hardly changes the ground state's gap.", "Only its likeliest places were calculated, so a lower one may have been missed. Only the nearest neighbours are listed, so longer bonds may be left out.", "In such a compound of Bi and Ti, HSE06's gap may be too wide as well as too narrow, and the levels' depths err with it."], "caution": "Some of these results are doubtful; see the notes after them.", "structure": {"cell": {"a": 14.673, "b": 3.805, "c": 15, "beta": 93.01}, "sites": [["Bi", "8f", 0.1788, 0.1717, 0.3197], ["Ti", "8f", 0.0522, 0.2508, 0.6403], ["Ti", "8f", 0.1464, 0.26, 0.0171], ["O", "4e", 0, 0.7718, 0.25], ["O", "8f", 0.054, 0.2496, 0.9254], ["O", "8f", 0.0786, 0.2519, 0.1285], ["O", "8f", 0.1376, 0.2469, 0.5345], ["O", "8f", 0.1839, 0.259, 0.7228], ["O", "8f", 0.2308, 0.2335, 0.9171]], "relaxed_in": "r²SCAN", "starting_structure": "a measured one from the Crystallography Open Database"}, "values": {"host_band_gap_eV": 3.6, "stable_charges": null, "transition_levels": [{"charges": "+5/+3", "above_valence_band_eV": 0.78, "below_conduction_band_eV": 2.81}, {"charges": "+3/+1", "above_valence_band_eV": null, "below_conduction_band_eV": null}, {"charges": "+1/0", "above_valence_band_eV": null, "below_conduction_band_eV": null}]}, "ground_state": {"method": "r²SCAN", "program": "our DFT code", "energy_above_hull_meV_per_atom": 0, "magnetic_order": "none"}, "notes_on_the_results": {"notes": ["The study in r²SCAN has these doubts. No charge more negative than +1 was calculated. The defect may rearrange again to take more carriers, so which of those are stable isn't known. The hybrid ran only on its structures, so a level beside a charge of 0 isn't settled here either.", "As the Fermi level rises through the gap, the defect's charge seems to go from +5 to +3, then +1, then 0. (+5/+3) lies 0.78 eV above the valence-band top and 2.81 eV below the conduction-band bottom. It takes more than one electron at once (negative U), and there the charge +4 lies 0.16 eV higher. (+3/+1) isn't settled: at a charge of +2, its electron might trap itself in so polar a crystal, and no distortion that would trap it was calculated. Whatever that state's energy, the charges +3 and +1 cross 3.22 eV above the valence-band top and 0.38 eV below the conduction-band bottom. The charge of +1 may not be stable at all, since the state at a charge of +2 may lie lower. (+1/0) isn't settled: at a charge of 0, its electron might trap itself in so polar a crystal, and no distortion that would trap it was calculated. It isn't known whether the defect can turn negative.", "Counting from the valence-band top, the study from r²SCAN's energies, in the same gap, has (+5/+3) at 0.86 eV; (+3/+1) unsettled at 3.14 eV; (+1/0) not settled. Not all of that study's levels are settled.", "At a charge of +3, it has 6 O at 2.22 to 2.59 Å, and one Bi atom has moved 1.1 Å away from it. At a charge of +1, it has 6 O at 2.31 to 2.81 Å and 1 Ti at 2.70 Å, and one Bi atom has moved 0.9 Å away from it. At a charge of +5, it has 5 O at 2.11 to 2.27 Å, and one Bi atom has moved 1.0 Å away from it.", "At a charge of +5 the correction for the cell's size is 1.8 eV. It takes the charge as a point, and hasn't been tested here at so high a charge, so what rests on that state is less sure than usual.", "The remaining notes are on the crystal's structure and ground state.", "Without spin–orbit coupling, a wide gap in r²SCAN of an oxide of Bi is typically within about 10% of the measured edge of absorption."], "on_the_method": {"known_error": "This sort of defect wasn't checked systematically, but donors' levels deeper than 0.1 eV were 0.3 eV from measured ones on average, and anion vacancies' 0.5 eV."}}, "run_times": {"this_property": ["Our DFT code, r²SCAN single point (34 atoms, 24 k-points): 19 s on 4 vCPUs (AMD EPYC).", "Our DFT code, HSE06 single point with band energies (34 atoms, 24 k-points, bands at 3 k-points): 5.1 min on 16 vCPUs (AMD EPYC).", "Our DFT code, r²SCAN single point with band energies (34 atoms, 54 k-points, bands at 4 k-points): 12 s on 16 vCPUs (AMD EPYC).", "Our DFT code, r²SCAN DFPT Γ-point phonons, permittivity and Born charges with their ground state (34 atoms, 48 k-points, further k-points of its own for the field's response): 2.9 min on 16 vCPUs (AMD EPYC).", "Our DFT code, r²SCAN DFPT Γ-point phonons with their ground state (34 atoms, 150 k-points): 6.1 min on 16 vCPUs (AMD EPYC).", "pydefect, finite-size charge corrections, 27 runs: 2 to 3 s each on 4 vCPUs, summing to 65 s.", "Its runs, timed or not, include those on the perfect crystal, and the semilocal search for the defect's structures."]}}